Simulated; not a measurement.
{"formula": "NiRhCu4", "space_group": "P4/mmm", "property": "electric field gradients and quadrupole couplings", "method": {"name": "r²SCAN", "program": "our DFT code", "known_error": "In our tests on 74 crystals, none a known magnet or with a U, 83 quadrupole couplings lay typically 10% from the measured ones, but small ones can be far off, and in four salts with nearly degenerate d orbitals Fe's Mössbauer splittings were mostly 1.6 to 3 times too large."}, "notes": ["The gradients are for atoms at rest. Vzz is the tensor's principal value of largest size. A coupling is the size of eQVzz/h, for the isotope's tabulated quadrupole moment Q (Stone, IAEA, INDC(NDS)-0833, 2021). A site's number counts its element's sites in the structure's order.", "The gradient at Ni is less sure than the known error says. In our repeats of gradients over 0.3 × 10²¹ V/m² that passed our other checks, our DFT code's and VASP's sizes differed by over a quarter at 17 of 48 sites of Ni and 12 of 44 of Ir, against 4% of all others.", "The gradients are those of the magnetic state, whose order, uneven filling of the orbitals or slight distortion can give a site a gradient or an asymmetry that the structure's symmetry forbids. Where it makes a site's atoms differ, the largest is given. An NQR line leaves out the hyperfine field of that order, which would split it.", "The remaining notes are on the crystal's structure and ground state.", "r²SCAN can give a metal moments that are too large, or that the real one lacks, and can choose the wrong order."], "caution": "Some of these results are doubtful; see the notes after them.", "structure": {"cell": {"a": 2.58, "c": 10.585}, "sites": [["Ni", "1a", 0, 0, 0], ["Rh", "1d", 0.5, 0.5, 0.5], ["Cu", "2g", 0, 0, 0.3206], ["Cu", "2h", 0.5, 0.5, 0.1568]], "relaxed_in": "r²SCAN", "starting_structure": "a calculated one from the Alexandria database"}, "values": {"sites": {"Ni": {"Vzz_1e21_V_per_m2": -0.75, "asymmetry": 0.0, "isotope": "61Ni", "quadrupole_coupling_size_MHz": 2.95, "highest_NQR_line_MHz": 1.47}, "Rh": {"Vzz_1e21_V_per_m2": -3.44, "asymmetry": 0.0}, "Cu1": {"Vzz_1e21_V_per_m2": -0.5, "asymmetry": 0.0, "Vzz_axis": "along c", "isotope": "63Cu", "quadrupole_coupling_size_MHz": 2.66, "highest_NQR_line_MHz": 1.33}, "Cu2": {"Vzz_1e21_V_per_m2": -0.2, "asymmetry": 0.0, "Vzz_axis": "along c", "isotope": "63Cu", "quadrupole_coupling_size_MHz": 1.07, "highest_NQR_line_MHz": 0.536}}}, "ground_state": {"method": "r²SCAN", "program": "our DFT code", "energy_above_hull_meV_per_atom": 58, "magnetic_order": "ferromagnetic", "kind_of_order_is_decided_in_this_method": false}, "notes_on_the_results": {"notes": ["By Löwdin's projections, Cu1's d orbitals hold 9.76 electrons, and dxy + dx²−y² − (dxz + dyz)/2 − dz² is +0.01, with z along the axis of Vzz; Cu2's d orbitals hold 9.78 electrons, and dxy + dx²−y² − (dxz + dyz)/2 − dz² is 0.00, with z along the axis of Vzz. These counts move charge from anions to cations, so they compare only between sites with like neighbours, and to about 0.03 electron. A positive imbalance makes Vzz more positive, but uneven p orbitals, which aren't counted, often outweigh it.", "At Ni and Rh, a coarser mesh of k-points may change the gradient by up to a quarter, or by 0.04 × 10²¹ V/m² where it is small.", "The remaining notes are on the crystal's structure and ground state.", "The magnetic order is undecided, since the lowest states are too close to rank with confidence.", "The ground state leaves out spin–orbit coupling, which is strong on Rh, and can change or remove the moments, and with them the order and any gap."]}, "run_times": {"this_property": ["Our DFT code, r²SCAN single point with electric field gradients, 2 runs (6 atoms, spin-polarised): 39 s (2,592 k-points) and 90 s (5,760 k-points) on 16 vCPUs (AMD EPYC).", "Our DFT code, r²SCAN single point (6 atoms, 1,568 k-points, spin-polarised): 1.7 min on 4 vCPUs (AMD EPYC).", "Together these used 41 vCPU-minutes."]}}